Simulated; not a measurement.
{"material": "amorphous SiO₂", "defect": "Co in place of Si", "method": "These results are calculated by density functional theory, in the hybrid HSE06 unless a key names another functional. The film is modelled by 6 periodic cells, with no surface, which were chosen from 12 for a low energy, a wide gap and few dangling bonds. First the learned potential PET-MAD-S 1.6 quenched them from the melt at about 80 K/ps, with springs to keep hot anions from pairing. r²SCAN then aged each by keeping whichever of over 100 local disturbances lowered it, and r²SCAN+rVV10 relaxed it to zero stress. Plain r²SCAN then relaxed its atoms once more. Each site is a random Si atom of a cell. The film only relaxes about the defect, and isn't melted or annealed with it, so an impurity that was there during growth may be bonded otherwise. Our plane-wave PAW DFT code relaxed each charge at fixed volume and spin, first in r²SCAN (500 eV) from distorted starts and from the neighbouring charges' structures, and then in HSE06 (450 eV) from the best of those, at the k-point (¼, ¼, ¼), with Γ too for the band edges. Spin–orbit coupling and zero-point motion are left out. Charged cells have Kumagai and Oba's correction, and vertical levels that of Gake et al., both in our own code, with the film's dielectric constants from perturbation theory in r²SCAN, at Γ in one to three of its cells.", "known_error": "In our tests, mostly on vacancies, H and main-group guests in oxides and nitrides, a site's thermodynamic level in HSE06 moved by 0.05 eV in VASP at the same structures (root mean square), by 0.2 in a cell four times as large, and by 0.2 with 60% more starts, which moved a mean of six sites by 0.1. Most hardly moved, and a few by 1 eV or more. Those starts moved HSE06's vertical levels by 0.4 eV, and formation energies in both HSE06 and r²SCAN by 0.2, apart from two sites in Si₃N₄. Where we compared them, HSE06's gaps of such cells lay from about 1.5 eV under measured ones (SiO₂ and AlN) to about 1 over (Nb₂O₅), so whether a level near an edge is in a real film's gap isn't settled.", "check_against_measurements": "In HSE06, eleven vertical levels in amorphous oxides were 0.9 eV from measured absorption, photoemission and detrapping energies (root mean square), which misses our bar of 0.6, though an absorption also has the attraction that these leave out. The error in a change was 1.2 eV, against 2.1 for predicting none. HSE06's thermodynamic levels in two silicate glasses failed against redox potentials in melts: under 80% of pairs were in order, and changes were worse than predicting none. A melt compensates each charge and these cells don't, and the errors follow the defect's charge, by about 1 eV for each unit.", "warnings": ["Some of these results are doubtful; see the notes after them."], "definitions": "A level is the Fermi level at which two relaxed charges are equal in energy, whatever barrier lies between them. A vertical level keeps the atoms of its first charge, and has no attraction between electron and hole. Each method's edges are its own highest filled and lowest empty levels of the same cell with nothing added. They can be tail states, and they and the film's own traps can lie on the miscoordinated atoms that a fast quench leaves. U is the level at which a charge gains an electron less that at which it loses one. It is given only at sites where every carrier is on or beside the defect, and the spin on the Co changes in both steps with no bond between anions made or broken, so its mean needn't be the difference of the mean levels. A carrier counts as spread if under about half of it lies in a sphere of 15 atoms' volume. So small a cell can't hold a shallow, hydrogen-like state. A state with no unpaired electron is spin-restricted. Each method has its own state of each charge, which is the lowest that it found, except that one with a spread carrier has to be 0.7 eV lower to count, and one with a carrier trapped elsewhere 0.5 eV. Charges that weren't tried can be lower, as the film itself can trap further carriers. A bond is any contact within 0.45 Å of the covalent radii's sum that no third atom bridges at over 80°. Formation energies have the Fermi level at the method's own valence edge, and exchange atoms with fcc Co and Si. They leave out what the glass itself gained, where undoing the defect shows a gain. If the Co held all the change, its formal valence would be the charge plus 4. An atom's spin or share is that in its Voronoi cell.", "charges_tried": ["+1", "0", "−1", "−2"], "charges_left_out_as_too_large_for_the_cell": ["−3"], "site": "4 of 6", "place_angstrom": [2.95, 5.78, 7.85], "bonds_of_the_Si_that_was_there_in_r2scan": "O at 1.61, O at 1.61, O at 1.62, O at 1.64 Å", "the_host_cells_atoms_by_number_of_bonds_in_r2scan": {"O": {"2": 72}, "Si": {"4": 36}}, "structure_before_relaxing_made_from_the_r2scan_host": {"lattice_angstrom": [[11.41, 0.223, 0.147], [0.223, 12.046, -0.093], [0.147, -0.094, 12.041]], "positions_angstrom": {"O1": [6.45, 6.72, 9.76], "O2": [2.23, 5.91, 9.3], "O3": [4.02, 2.93, 5.45], "O4": [10.4, 8.56, 7.47], "O5": [5.74, 7.65, 3.22], "O6": [7.11, 5.96, 4.76], "O7": [0.32, 7.21, 5.34], "O8": [8.82, 6.35, 10.98], "O9": [1.37, 2.46, 5.57], "O10": [2.19, 7.84, 0.59], "O11": [10.82, 7.59, 9.81], "O12": [8.54, 3.82, 3.38], "O13": [9.56, 9.75, 0.67], "O14": [0.62, 6.13, 2.06], "O15": [2.11, 3.49, 10.1], "O16": [2.99, 0.72, 0.73], "O17": [9.32, 1.79, 11.4], "O18": [7.53, 3.39, 10.34], "O19": [2.1, 5.39, -0.1], "O20": [8.38, 8.29, 9.2], "O21": [4.98, 0.57, 4.84], "O22": [0.73, 9.84, 1.33], "O23": [10.17, 10.09, 9.67], "O24": [11.16, 5.97, 7.54], "O25": [3.62, 11.52, 2.97], "O26": [10.0, 3.88, 6.52], "O27": [7.49, 8.54, 4.92], "O28": [10.43, 8.42, 2.69], "O29": [8.2, 3.86, 0.78], "O30": [3.13, 5.92, 2.19], "O31": [2.86, -0.24, 10.22], "O32": [2.95, 11.1, 7.57], "O33": [11.42, 5.29, 10.76], "O34": [10.65, 7.32, 0.34], "O35": [8.27, 2.16, 5.46], "O36": [7.47, 8.48, 11.68], "O37": [3.11, 10.21, 0.08], "O38": [9.35, 5.94, 2.15], "O39": [6.85, 1.59, 12.06], "O40": [8.44, 2.44, 8.03], "O41": [0.8, 11.22, 8.96], "O42": [5.89, 10.27, 3.75], "O43": [2.76, 7.3, 4.4], "O44": [5.35, 11.64, 11.32], "O45": [9.19, 6.81, 5.99], "O46": [11.1, 11.71, 11.49], "O47": [2.26, 4.69, 4.49], "O48": [6.73, 4.58, 8.16], "O49": [2.59, 4.38, 7.09], "O50": [1.54, 11.88, 5.49], "O51": [7.61, 9.15, 2.22], "O52": [5.39, 0.44, 1.81], "O53": [3.8, 2.08, 2.99], "O54": [6.28, 2.6, 3.87], "O55": [11.81, 1.99, 10.95], "O56": [10.29, 11.2, 2.79], "O57": [11.46, 3.49, 8.66], "O58": [3.84, 10.42, 5.31], "O59": [6.74, 5.4, 2.25], "O60": [1.11, 9.35, 10.81], "O61": [11.14, 1.33, 4.03], "O62": [2.44, 7.03, 6.97], "O63": [10.72, 1.42, 1.46], "O64": [1.68, 9.3, 5.96], "O65": [4.7, 5.42, 4.09], "O66": [1.8, 1.4, 8.53], "O67": [9.22, 4.8, 8.84], "O68": [4.54, 5.96, 8.07], "O69": [8.6, 1.27, 3.06], "O70": [7.46, 11.13, 0.4], "O71": [6.77, 7.05, 7.12], "O72": [10.57, 1.37, 6.57], "Si73": [7.89, 2.45, 3.93], "Si74": [8.23, 4.77, 2.11], "Si75": [3.82, 0.72, 2.11], "Si76": [6.12, 0.23, 0.39], "Si77": [1.97, 6.35, 1.17], "Si78": [8.0, 2.65, 11.69], "Si79": [3.76, 11.54, 11.54], "Si80": [0.41, 1.15, 5.37], "Si81": [2.25, 11.88, 8.77], "Si82": [7.95, 3.77, 8.85], "Si83": [1.83, 7.72, 5.65], "Si84": [2.46, 10.69, 6.08], "Si85": [10.61, 7.2, 6.61], "Si86": [1.05, 2.46, 9.49], "Si87": [10.56, 6.99, 1.92], "Si88": [4.66, 11.19, 4.19], "Si89": [10.52, 4.55, 7.9], "Si90": [2.54, 3.59, 5.66], "Si91": [7.95, 9.63, 0.71], "Si92": [9.93, 8.66, 9.0], "Si93": [10.43, 6.55, 10.97], "Si94": [10.15, 0.79, 2.86], "Si95": [11.5, 10.68, 10.33], "Si96": [10.6, 9.87, 1.92], "Si97": [6.05, 6.09, 3.54], "Si98": [10.74, 1.23, 11.89], "Si99": [1.75, 9.32, 0.18], "Si100": [3.17, 5.84, 3.8], "Si101": [6.7, 8.92, 3.54], "Si102": [7.73, 7.46, 10.43], "Si103": [1.66, 4.98, 10.49], "Si104": [4.8, 2.09, 4.31], "Si105": [9.32, 2.41, 6.65], "Si106": [7.63, 7.13, 5.74], "Si107": [6.13, 6.09, 8.27], "Co108": [2.95, 5.78, 7.85]}}, "gap_in_hse06_ev": 7.47, "gap_in_r2scan_ev": 6.37, "levels": [{"charges": "+1/0", "above_valence_edge_in_hse06_ev": 0.06, "below_conduction_edge_in_hse06_ev": 7.41, "above_valence_edge_in_r2scan_ev": -0.24, "notes_on_hse06": ["Here the spin changes on the atoms beside the Co, and hardly on the Co itself."]}, {"charges": "0/−1", "above_valence_edge_in_hse06_ev": 2.76, "below_conduction_edge_in_hse06_ev": 4.72, "above_valence_edge_in_r2scan_ev": 2.59}, {"charges": "−1/−2", "above_valence_edge_in_hse06_ev": 5.65, "below_conduction_edge_in_hse06_ev": 1.82, "above_valence_edge_in_r2scan_ev": 5.1}], "vertical_levels": [{"from_charge": "+1", "to_charge": "0", "above_valence_edge_in_hse06_ev": 1.33, "below_conduction_edge_in_hse06_ev": 6.14}, {"from_charge": "0", "to_charge": "−1", "above_valence_edge_in_hse06_ev": 3.75, "below_conduction_edge_in_hse06_ev": 3.72}, {"from_charge": "−1", "to_charge": "0", "above_valence_edge_in_hse06_ev": 1.8, "below_conduction_edge_in_hse06_ev": 5.67}, {"from_charge": "−1", "to_charge": "−2", "above_valence_edge_in_hse06_ev": 6.82, "below_conduction_edge_in_hse06_ev": 0.65}, {"from_charge": "−2", "to_charge": "−1", "above_valence_edge_in_hse06_ev": 4.52, "below_conduction_edge_in_hse06_ev": 2.96}], "u_by_charge_in_hse06_ev": {"−1": 2.9}, "states_in_hse06": [{"charge": "+1", "unpaired_electrons": 4, "carriers": "on or beside the defect", "lowest_of_the_charges_tried_at_fermi_levels": "below 0.06 eV", "formation_energy_in_r2scan_ev": 7.44, "correction_included_in_hse06_ev": 0.45, "bonds_of_the_added_Co": "O at 1.72, O at 1.74, O at 1.75, O at 1.92 Å", "atoms_with_most_spin": [{"atom": "Co108", "spin": 3.27}, {"atom": "O62", "spin": -0.7, "from_the_added_atom_angstrom": 1.9, "bonds": "Si at 1.68, Co at 1.92 Å"}, {"atom": "O68", "spin": 0.51, "from_the_added_atom_angstrom": 1.7, "bonds": "Si at 1.64, Co at 1.72 Å"}, {"atom": "O2", "spin": 0.47, "from_the_added_atom_angstrom": 1.7, "bonds": "Si at 1.65, Co at 1.75 Å"}], "other_minima": [{"uncorrected_energy_over_this_in_hse06_ev": 0.05, "unpaired_electrons": 4}], "unpaired_electrons_tried_in_either_method": [0, 2, 4], "starts": {"HSE06": 3, "r²SCAN": 17}, "largest_force_ev_per_angstrom": 0.018, "relaxed_positions_of_atoms_that_moved_over_0.15_angstrom": {"O2": [2.26, 5.98, 9.55], "O19": [2.04, 5.26, 0.1], "O30": [3.14, 6.14, 2.27], "O43": [2.84, 7.28, 4.59], "O62": [2.5, 7.27, 6.99], "O64": [1.55, 9.4, 5.92], "Si83": [1.74, 7.85, 5.61], "Si103": [1.62, 4.95, 10.67], "Si107": [6.28, 6.13, 8.28], "Co108": [2.97, 5.7, 7.98]}}, {"charge": "0", "unpaired_electrons": 5, "carriers": "on or beside the defect", "lowest_of_the_charges_tried_at_fermi_levels": "above 0.06 eV and below 2.76 eV", "formation_energy_in_r2scan_ev": 7.2, "bonds_of_the_added_Co": "O at 1.74, O at 1.75, O at 1.78, O at 1.78 Å", "atoms_with_most_spin": [{"atom": "Co108", "spin": 3.39}, {"atom": "O62", "spin": 0.38, "from_the_added_atom_angstrom": 1.8, "bonds": "Si at 1.62, Co at 1.75 Å"}, {"atom": "O68", "spin": 0.36, "from_the_added_atom_angstrom": 1.7, "bonds": "Si at 1.60, Co at 1.74 Å"}, {"atom": "O49", "spin": 0.35, "from_the_added_atom_angstrom": 1.8, "bonds": "Si at 1.64, Co at 1.78 Å"}], "unpaired_electrons_tried_in_either_method": [1, 3, 5], "starts": {"HSE06": 1, "r²SCAN": 11}, "largest_force_ev_per_angstrom": 0.03, "relaxed_positions_of_atoms_that_moved_over_0.15_angstrom": {"O2": [2.22, 6.03, 9.56], "O19": [2.03, 5.25, 0.07], "O62": [2.33, 7.24, 7.07], "O64": [1.59, 9.38, 5.85]}}, {"charge": "−1", "unpaired_electrons": 4, "carriers": "on or beside the defect", "lowest_of_the_charges_tried_at_fermi_levels": "above 2.76 eV and below 5.65 eV", "formation_energy_in_r2scan_ev": 9.79, "correction_included_in_hse06_ev": 0.39, "bonds_of_the_added_Co": "O at 1.81, O at 1.82, O at 1.84, O at 1.85 Å", "atoms_with_most_spin": [{"atom": "Co108", "spin": 3.23}, {"atom": "O2", "spin": 0.18, "from_the_added_atom_angstrom": 1.8, "bonds": "Si at 1.58, Co at 1.84 Å"}, {"atom": "O62", "spin": 0.17, "from_the_added_atom_angstrom": 1.8, "bonds": "Si at 1.57, Co at 1.82 Å"}, {"atom": "O49", "spin": 0.16, "from_the_added_atom_angstrom": 1.8, "bonds": "Si at 1.59, Co at 1.85 Å"}], "unpaired_electrons_tried_in_either_method": [0, 2, 4], "starts": {"HSE06": 1, "r²SCAN": 16}, "largest_force_ev_per_angstrom": 0.031, "relaxed_positions_of_atoms_that_moved_over_0.15_angstrom": {"O2": [2.3, 6.12, 9.72], "O9": [1.29, 2.5, 5.43], "O19": [1.99, 5.19, 0.16], "O30": [3.15, 6.12, 2.28], "O43": [2.8, 7.32, 4.57], "O49": [2.42, 4.35, 7.03], "O62": [2.19, 7.32, 7.17], "O64": [1.57, 9.41, 5.78], "O68": [4.66, 6.09, 8.02], "O71": [6.96, 7.09, 7.18], "Si103": [1.68, 5.01, 10.66], "Co108": [2.87, 5.85, 8.0]}}, {"charge": "−2", "unpaired_electrons": 3, "carriers": "on or beside the defect", "lowest_of_the_charges_tried_at_fermi_levels": "above 5.65 eV", "formation_energy_in_r2scan_ev": 14.89, "correction_included_in_hse06_ev": 1.61, "bonds_of_the_added_Co": "O at 1.91, O at 1.93, O at 1.95, O at 1.99 Å", "atoms_with_most_spin": [{"atom": "Co108", "spin": 2.75}], "unpaired_electrons_tried_in_either_method": [1, 3], "starts": {"HSE06": 1, "r²SCAN": 14}, "largest_force_ev_per_angstrom": 0.018, "relaxed_positions_of_atoms_that_moved_over_0.15_angstrom": {"O2": [2.31, 6.18, 9.91], "O4": [10.28, 8.44, 7.46], "O9": [1.26, 2.53, 5.37], "O10": [2.06, 7.74, 0.55], "O14": [0.54, 6.2, 2.25], "O19": [1.95, 5.14, 0.29], "O20": [8.39, 8.36, 9.35], "O27": [7.65, 8.52, 4.9], "O30": [3.1, 6.21, 2.39], "O33": [11.42, 5.24, 10.91], "O42": [5.99, 10.29, 3.91], "O43": [2.9, 7.33, 4.74], "O45": [9.36, 6.7, 5.78], "O49": [2.36, 4.26, 7.11], "O50": [1.61, 12.01, 5.42], "O62": [2.12, 7.56, 7.33], "O64": [1.57, 9.48, 5.68], "O66": [1.95, 1.45, 8.66], "O68": [4.74, 6.22, 7.8], "O71": [7.16, 7.08, 7.19], "Si77": [1.9, 6.34, 1.35], "Si83": [1.82, 7.87, 5.84], "Si100": [3.18, 5.94, 3.98], "Si103": [1.7, 5.04, 10.75], "Si106": [7.81, 7.1, 5.72], "Co108": [2.87, 5.94, 8.06]}}], "notes_on_the_results": {"warnings": ["HSE06 often shares a hole between two O in silica, as at five of our six sites of Al there, where spin resonance finds it on one."]}}